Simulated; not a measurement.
{"property": "capture of carriers at a defect's level", "host": "4H-SiC", "formula": "SiC", "space_group": "P6_3mc", "defect": "B on a site of C next to N on a site of C", "symbol": "B_C–N_C", "level": "(+1/0)", "lies_on": "the hexagonal site of C and the quasi-cubic site of C", "series": ["Capture at the levels of B_C–N_C in 4H-SiC", "Capture at the (+1/0) level of B_C in 4H-SiC, alone and with a neighbouring defect", "Capture at the (+1/0) level of N_C in 4H-SiC, alone and with a neighbouring defect"], "method": "Every value is calculated by DFT, and not measured, in our plane-wave PAW DFT code. Each is under its method's name: the screened hybrid HSE06; DD-r²SCAN, which is r²SCAN with a share of 1/ε∞ = 0.151 of unscreened exact exchange; the middle-range hybrid HISS; or plain r²SCAN, whose gap is too narrow. The cell has 160 sites, on r²SCAN's lattice, with a shifted 2×2×2 k-mesh and smooth cutoffs centred on 480 eV (HSE06 and HISS) and 510 eV (DD-r²SCAN and r²SCAN). Each charge's start came from a search of many sites, shapes and spins in r²SCAN and HSE06, on an earlier build. HSE06 relaxed those starts. To find two states that a downhill path joins, one charge's structure is then given the other charge and relaxed. Each method relaxed both states at those spins, and followed each along the line through the minima, with closed shells kept unpolarised. Lower electronic states were searched for at both minima's structures, and not at the other points. The points take a looser SCF tolerance than the default, which moved a test's energy by under 0.2 meV. Where the carrier leaves its orbital on the defect, the difference of the two curves is extended as a straight line. Levels have Kumagai and Oba's correction (Phys. Rev. B 89, 195205), and count from that method's own band edges. The ions beyond the cell are added, as a second vibration that a point charge displaces, to the relaxation energies, Huang–Rhys factors, light, barriers and cross-sections. Cross-sections follow Alkauskas, Yan and Van de Walle (Phys. Rev. B 90, 075202), on each method's anharmonic curves. All take HSE06's electron–phonon coupling with the bands within 26 meV of the edge, uncorrected for the cell's charge, and a point charge's Sommerfeld factor at HSE06's harmonic mean mass. That analysis is by our own code. There is no spin–orbit coupling, dispersion term, vibrational entropy or narrowing of the gap by vibrations.", "lab_check": {"result": "This kind missed most of the marks that were set before it was compared with measurements. Only its levels passed. The figures are HSE06's, mostly for Si, Ge and GaN, and no gate oxide or silicon nitride was checked.", "levels": "Passed in HSE06 and DD-r²SCAN, and missed in the other two. 55 of 57 were found, and missed by 0.13 eV on average (10% of the gap), and by up to 0.67. DD-r²SCAN's missed by 0.13, HISS's by 0.18 and r²SCAN's by 0.28. Differences within a host missed by 0.14 eV, which is 90% of their mean size, though those over 0.2 eV had the right sign in 93% of pairs. The only three in oxides (Ga₂O₃ and ZnO) were all about 0.4 eV too shallow (34 to 71% of their depth). HSE06's gaps of GaN and AlN are 8% too narrow, and the other hybrids' 5 to 16% too wide. Oxides' gaps may be further off.", "relaxation_energies": "Missed. 20 were too large by 0.17 eV on average (53% of the measured mean), as an offset and not a factor, and the other hybrids' were larger still. In GaN about 0.07 eV of that comes from how the measured ones are defined. Changes within a host were good to 28%, and those over 0.1 eV had the right sign in 96% of pairs. Ten phonon energies were 37% too low, largely as they leave out the ions beyond the cell.", "light": "Missed. All 16 energies were too low, by 0.45 eV on average (17%; DD-r²SCAN's missed by 12% and HISS's by 11%) and by up to 1.3 in ZnO, though changes over 0.2 eV within a host all had the right sign. Ten widths in GaN were within 11% on average, but their order was unreliable.", "cross_sections": "Missed badly. 30 of 44 got a value. The 16 that release under three times their relaxation energy were off by a median factor of 10, and by up to 10⁵. The other 14 were off by a median factor of about 6,000, and by up to 10¹⁰ or more, nearly all too low, as were all 7 at attractive centres.", "barriers": "Missed. The cross-sections' own had a value for only 11, which missed by 0.02 eV on average, or as much as their size. Of the 16 classical barriers on the curves, 8 were under 0.1 eV, and the rest were 0.12 to 2.3 eV. So a high barrier or a small cross-section here doesn't show that the real capture is slow."}, "known_error": "A random sample, of 69 levels of 25 defects, was repeated in HSE06 in a cell about twice as large, at one k-point. In gaps over 2 eV the levels moved by 0.3% of the gap on average, the relaxation energies by 1.5% of their mean and the barriers by 5% of theirs. In narrower gaps those were 1.3%, 7% and 27%, the last mostly in a few cases. Cross-sections typically moved under twofold, but at worst by over 10⁵ (in Ge). By the later, fuller set of those repeats, about one in nine distances between the minima, and one in seven Huang–Rhys factors, moved by 10% or more. Searching 26 crossings in all coordinates changed their barriers by about 20% of their mean, and lowered 5 by over 0.1 eV. In a small cell, VASP's HSE06 repeated 172 sums of the two relaxation energies to 0.3% of their mean in the wider gaps, and to 0.5% in the narrower. In one more it ended in another electronic state, and was 55% higher. A barrier that rests on an extended curve is rough. Searching 61 defects again, with three times the random moves, found a lower state at 7 of their 183 stable charges (4%).", "definitions": "Q is the mass-weighted distance along the straight line from the higher charge's minimum (x = 0) to the lower's (x = 1). A charge's relaxation energy is its energy at the other's structure above its own minimum. Its phonon energy is from the cell's curvature along Q about that minimum, and its Huang–Rhys factor counts the phonons in its relaxation. A barrier on the curves is the least classical energy at which the two states meet, with the carrier at its band's edge. Tunnelling or a crossing off the line can make a real activation energy far lower, and a repulsive centre's field adds to it. Marcus's is (released − λ)²/4λ, for the mean relaxation energy λ, where the two are within twofold. A capture is inverted if it releases more than the final charge's relaxation energy. Light's energies are vertical ones, between the level and that band's edge. They're given where they lie in the gap and both charges keep the carrier on the defect, and don't show that it glows. A width is at half height, for a Gaussian. It takes one vibration along the line for all those in the cell, and so is narrower than they would give wherever soft and stiff ones both take part. A cross-section is for direct capture by many phonons alone, into one final structure, and is the coefficient over √(3kT/m), with the density-of-states mass. It leaves out capture through excited or hydrogen-like states, other vibrations, Auger capture and light, so a real one can be far larger. The carrier is taken to be in its band, though many oxides trap holes by themselves. A host's atom between the sites, with an empty site beside it, has sometimes just swung aside by about 1 Å, with its bonds whole. A small v is a vacancy.", "notes_with_values_in_HSE06_unless_they_name_another_method": ["Some of these results are doubtful; see the notes after them."], "band_gap_eV": {"HSE06": 3.14, "DD-r²SCAN": 3.5, "HISS": 3.68, "r²SCAN": 2.61}, "level_above_valence_band_eV": {"HSE06": 0.21, "DD-r²SCAN": 0.36, "HISS": 0.42, "r²SCAN": -0.01}, "distance_between_the_minima_u½Å": {"HSE06": 0.79, "DD-r²SCAN": 0.81, "HISS": 0.84, "r²SCAN": 0.65}, "longest_move_of_an_atom_Å": {"HSE06": 0.07, "DD-r²SCAN": 0.07, "HISS": 0.08, "r²SCAN": 0.05}, "part_of_each_relaxation_energy_from_ions_beyond_the_cell_eV": 0.09, "states": [{"charge": 1, "net_spin_μB": 1, "structure_in_HSE06": "One B lies on a 4-fold site of C, with 4 Si at 1.91 to 2.01 Å. One N lies on a 4-fold site of C, with 4 Si at 1.89 to 1.92 Å. Those two atoms are 3.10 Å apart.", "relaxation_is_a_rough_one_from_an_extended_curve_in": "HSE06, DD-r²SCAN and r²SCAN", "relaxation_energy_eV": {"HSE06": 0.33, "DD-r²SCAN": 0.35, "HISS": 0.43, "r²SCAN": 0.2}, "phonon_energy_meV": {"HSE06": 58, "DD-r²SCAN": 58, "HISS": 65, "r²SCAN": 52}, "Huang_Rhys_factor": {"HSE06": 5.0, "DD-r²SCAN": 5.2, "HISS": 6.1, "r²SCAN": 2.9}}, {"charge": 0, "net_spin_μB": 0, "structure_in_HSE06": "One B lies on a 4-fold site of C, with 4 Si at 1.89 to 1.92 Å. One N lies on a 4-fold site of C, with 4 Si at 1.88 to 1.94 Å. Those two atoms are 3.11 Å apart.", "relaxation_energy_eV": {"HSE06": 0.41, "DD-r²SCAN": 0.43, "HISS": 0.52, "r²SCAN": 0.3}, "phonon_energy_meV": {"HSE06": 66, "DD-r²SCAN": 66, "HISS": 74, "r²SCAN": 65}, "Huang_Rhys_factor": {"HSE06": 5.6, "DD-r²SCAN": 5.8, "HISS": 6.6, "r²SCAN": 4.0}}], "electron_capture": {"reaction": "B_C–N_C(+1) + e⁻ → B_C–N_C(0)", "centre": "attractive", "energy_released_eV": {"HSE06": 2.93, "DD-r²SCAN": 3.14, "HISS": 3.27, "r²SCAN": 2.62}, "barrier_on_the_curves_eV": {"HSE06": "over 2.5", "DD-r²SCAN": "over 2.5", "HISS": "over 2.5", "r²SCAN": "over 2.5"}, "Marcus's_barrier_eV": {"HSE06": "over 2.5", "DD-r²SCAN": "over 2.5", "HISS": "over 2.5", "r²SCAN": "over 2.5"}, "emitted_light_eV": {"HSE06": 2.52, "DD-r²SCAN": 2.71, "HISS": 2.74, "r²SCAN": 2.32}, "its_width_at_0_K_eV": {"HSE06": 0.43, "DD-r²SCAN": 0.44, "HISS": 0.49, "r²SCAN": 0.39}, "doubts_on_the_cross_section": "In HSE06 the capture releases over three times its relaxation energy, where one vibration gives far too little, and other routes usually take over. The coupling along the line is very weak, as it is where symmetry forbids it, so other vibrations, or a band just past the edge, may carry the capture. An attractive centre often captures much faster through its hydrogen-like states.", "direct_multiphonon_cross_section_at_300_K_cm²": {"HSE06": "under 1e-24", "DD-r²SCAN": "under 1e-24", "HISS": "under 1e-24", "r²SCAN": "under 1e-24"}, "in_HSE06": {"coupling_eV_per_u½Å": 0.0038, "coupling_taken_at": "B_C–N_C(+1)", "Sommerfeld_factor_at_300_K": 9.5}}, "hole_capture": {"reaction": "B_C–N_C(0) + h⁺ → B_C–N_C(+1)", "centre": "neutral", "energy_released_eV": {"HSE06": 0.21, "DD-r²SCAN": 0.36, "HISS": 0.42, "r²SCAN": -0.01}, "barrier_rests_on_an_extended_curve_in": "HSE06 and DD-r²SCAN", "barrier_on_the_curves_eV": {"HSE06": 0.01, "DD-r²SCAN": 0.0, "HISS": 0.0, "r²SCAN": 0.07}, "Marcus's_barrier_eV": {"HSE06": 0.02, "DD-r²SCAN": 0.0, "HISS": 0.0, "r²SCAN": 0.07}, "absorbed_light_that_frees_the_carrier_eV": {"HSE06": 0.62, "DD-r²SCAN": 0.79, "HISS": 0.94, "r²SCAN": 0.28}, "doubts_on_the_cross_section": "A value over 2.6e-14 cm² passes what s-wave scattering allows at 300 K, so it only shows that the capture is very fast.", "direct_multiphonon_cross_section_at_300_K_cm²": {"HSE06": 4.4e-14, "DD-r²SCAN": 7e-14, "HISS": 7e-14, "r²SCAN": 4e-15}, "its_range_among_the_hybrids_in_decades": 0.2, "in_HSE06": {"coupling_eV_per_u½Å": 0.16, "coupling_taken_at": "B_C–N_C(+1)", "Sommerfeld_factor_at_300_K": 1.0, "coefficient_at_300_K_cm³_per_s": 4e-07, "cross_section_cm²": {"150 K": 6.6e-14, "450 K": 3.3e-14}, "its_activation_energy_near_300_K_eV": -0.02}}, "agreement_between_methods": {"the_level_lies": {"in the gap's lower half": "HSE06, DD-r²SCAN and HISS", "outside the gap": "r²SCAN"}, "the_lower_barrier_on_the_curves_is": {"the hole's": "HSE06, DD-r²SCAN, HISS and r²SCAN"}, "the_electron's_capture_is": {"inverted": "HSE06, DD-r²SCAN, HISS and r²SCAN"}, "the_hole's_capture_is": {"not inverted": "HSE06, HISS and r²SCAN", "inverted": "DD-r²SCAN"}, "range_of_λ_among_the_hybrids_as_percent_of_its_mean": 26}, "atoms_in_HSE06": {"orbital_that_takes_the_carrier": "By Löwdin's projections at x = 0.5 and one k-point, which can make like atoms differ, it has 27% on B1 (mostly p), 10% on Si7 (mostly p), 7% on C1 (mostly p), 6% on C3 (mostly p) and 5% on Si6 (mostly p), and 15% on the half of the atoms that is furthest from the defect.", "bonds_and_near_distances_that_change_most_Å_from_+1_to_0": ["Si7–B1 2.011 → 1.909", "Si6–B1 1.956 → 1.910", "Si7–C4 1.866 → 1.905", "Si9–C3 1.904 → 1.866", "Si8–C1 1.895 → 1.866", "Si7–C2 1.874 → 1.903"], "columns": "atom | place at x = 0, in Å from the defect's middle | move to x = 1, in Å | moments at x = 0 and 1, in μB | Bader charges likewise", "nearest_atoms": ["B1 | 0.78 -0.47 1.26 | -0.02 0.05 0.03 | 0.24 0.00 | -2.46 -2.85", "N1 | -0.78 0.47 -1.26 | 0.00 0.00 0.01 | 0.00 0.00 | -2.37 -2.37", "Si1 | -0.77 0.46 -3.15 | 0.00 0.00 0.01 | 0.00 0.00 | 2.90 2.90", "Si2 | -0.76 2.25 -0.59 | 0.00 0.00 0.01 | 0.00 0.00 | 2.90 2.89", "Si3 | -2.32 -0.44 -0.59 | 0.01 0.00 0.01 | 0.00 0.00 | 2.90 2.90", "Si4 | 0.80 -0.44 -0.66 | 0.00 -0.01 0.05 | 0.03 0.00 | 2.75 2.71", "Si5 | 2.38 -1.33 1.95 | -0.04 0.00 -0.02 | 0.03 0.00 | 2.71 2.69", "Si6 | -0.83 -1.31 1.98 | 0.05 -0.03 -0.03 | 0.07 0.00 | 2.69 2.70", "Si7 | 0.76 1.41 1.98 | 0.03 -0.03 -0.04 | 0.13 0.00 | 2.64 2.71", "C1 | -0.76 -3.09 1.30 | -0.02 -0.03 0.00 | 0.06 0.00 | -2.79 -2.86", "C2 | -0.78 2.22 1.28 | 0.00 0.02 0.01 | 0.03 0.00 | -2.83 -2.86", "C3 | 2.32 2.22 1.30 | 0.01 0.04 0.01 | 0.06 0.00 | -2.80 -2.87", "C4 | 0.77 1.36 3.85 | 0.00 0.01 0.00 | 0.03 0.00 | -2.83 -2.86", "Si8 | -2.31 -3.98 1.94 | 0.00 -0.01 0.00 | 0.01 0.00 | 2.85 2.86", "Si9 | 2.31 4.01 1.93 | 0.01 0.01 -0.01 | 0.02 0.00 | 2.85 2.86"]}, "curves_in_HSE06": {"columns": "x | Q in u½Å | the cell's energy in eV above its own minimum, of B_C–N_C(+1) | of B_C–N_C(0). Brackets mark a point that the curve leaves out, as one charge's electrons are changing their state there or before it, and a dash one that wasn't obtained.", "points": ["-3.18 | -2.53 | 2.590 | 4.939", "-2.32 | -1.84 | 1.395 | 3.239", "-1.52 | -1.21 | 0.600 | 1.927", "-0.75 | -0.59 | 0.145 | 0.955", "0.00 | 0.00 | 0.000 | 0.321", "0.25 | 0.20 | 0.016 | 0.182", "0.50 | 0.40 | 0.062 | 0.082", "0.75 | 0.60 | 0.137 | 0.021", "1.00 | 0.79 | (0.233) | 0.000", "1.65 | 1.31 | (0.502) | 0.145", "2.32 | 1.84 | – | 0.609", "2.98 | 2.37 | – | 1.410", "3.67 | 2.91 | – | 2.611"]}, "host_crystal": {"primitive_cell_Å": ["3.0779 0.0000 0.0000", "-1.5390 2.6655 0.0000", "0.0000 0.0000 10.0772"], "supercell_matrix": [[0, 4, 0], [2, -1, -1], [-5, -2, 0]], "nearest_image_Å": 12.3, "means_over_directions_in_r²SCAN": {"optical_permittivity": 6.64, "static_permittivity": 10.0, "mean_longitudinal_optical_phonon_meV": 121}, "masses_of_one_band_and_valley_in_HSE06": {"electron": {"density_of_states": 0.35, "harmonic_mean": 0.34}, "hole": {"density_of_states": 1.6, "harmonic_mean": 0.68}}}, "notes_on_the_results": {"notes_with_values_in_HSE06_unless_they_name_another_method": ["In r²SCAN the level lies outside the gap, so one of the two charges would give up its carrier to a band."]}, "run_times": ["HSE06 relaxation and search for lower electronic states in our DFT code, 3 runs (160 atoms): 22 to 38 s each on one H100.", "HSE06 in our DFT code: both charges' relaxations, the points of both curves, and the searches for lower electronic states (160 atoms): 213 s on one H100.", "HSE06 relaxation of the perfect supercell, and band edges in the primitive cell, in our DFT code (160 atoms): 14 s on one H200.", "HSE06 electron–phonon couplings with the band edges in our DFT code (160 atoms): 136 s on one H100.", "DD-r²SCAN in our DFT code: both charges' relaxations, the points of both curves, and the searches for lower electronic states (160 atoms): 281 s on one H100.", "DD-r²SCAN relaxation of the perfect supercell, and band edges in the primitive cell, in our DFT code (160 atoms): 15 s on one H200.", "HISS in our DFT code: both charges' relaxations, the points of both curves, and the searches for lower electronic states (160 atoms): 267 s on one H100.", "HISS relaxation of the perfect supercell, and band edges in the primitive cell, in our DFT code (160 atoms): 38 s on one H200.", "r²SCAN in our DFT code: both charges' relaxations, the points of both curves, and the searches for lower electronic states (160 atoms): 1,241 s on 32 vCPUs (AMD EPYC 9755).", "r²SCAN relaxation of the perfect supercell, and band edges in the primitive cell, in our DFT code (160 atoms): 17 s on 32 vCPUs (AMD EPYC)."]}